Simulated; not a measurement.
{"subject": "Segregation of Au to the coincidence interface of Mo(001) with TiN(001)", "series": ["Guests at the coincidence interface of Mo(001) with TiN(001), in which the guest changes", "Au at the interfaces of Mo (bcc), in which the other material or the faces that meet changes"], "method": "Plane-wave PAW r²SCAN, at a cutoff of 510 eV, with no spin–orbit coupling, zero-point energy or entropy. The periodic cell has 146 sites and one guest for every 0.79 nm² of the interface, 8.9 Å from its images. Its size is fixed, and its second interface, whose atoms are held, is 15.0 Å away across the Mo. The learned potential PET-MAD proposed forms at the interface from 28 starts. r²SCAN relaxed 5 of those forms, mostly the likeliest to be lowest. The perfect crystal, in a cell of 128 sites, was searched likewise. The starts had the guest both on sites and in holes, and an atom that it replaces goes to the perfect crystal. The interface has more symmetry than the whole cell, so some of the forms that were relaxed may be near copies. Only the lowest of any that match is listed. A guest beside a vacancy wasn't tried, and a large one may lie lower there. Nor was it tried on the sites of the TiN or inside that, where it may lie lower. Relaxations ran to 0.015 eV/Å, looser than the program's default, on 5 k-points with a Gaussian smearing of 0.25 eV. Each energy is a single point on 33 k-points, at a smearing of 0.15 eV, with a search for lower electronic states, extrapolated to no smearing. In those the program solves a few k-points and interpolates to the rest, which isn't its default, and the search's trials take a coarser mesh. The other cells' meshes are about as dense. The other methods are such single points on r²SCAN's lowest structures, scaled to their own volume of Mo: PBEsol (480 eV, lengths × 0.9932) and RPBE (480 eV, lengths × 1.008). Neighbours are an element's atoms up to 1.25 times as far as its nearest. A segregation energy is a form's energy less that of the guest's lowest form in the perfect crystal, so a negative one means that the interface binds it. Whether the guest would dissolve or precipitate isn't tested.", "known_errors": "In our tests on 6 cases at interfaces, twice the area moved the lowest segregation energy by 0.04 eV on average (8% of the mean size, and at most 0.11 eV), and the change in the work of separation by 0.07 eV on average (8% of the mean size, and at most 0.18 eV). Harder searches on other potentials found a form over 0.05 eV lower, in the bulk or at the interface, in none of 20 random cases, and on the faces in 4 of 20. None of those tests had a compound wire or SiO2. ", "lab_check": "Too few measurements could be compared to pass or fail our segregation energies at interfaces. Against the only one, a loosely measured enthalpy at Al's interface with Al₂O₃, r²SCAN bound the guest too weakly, by 57% of the measured size.", "clean_interface": {"method": "r²SCAN", "surface_cells_of_wire_and_partner": [8, 9], "angle_between_their_shortest_lattice_vectors_deg": 45.0, "wire_strain_percent": 0, "partner_principal_strains_percent": [-0.7, -0.7], "wire_thickness_A": 15.0, "partner_thickness_A": 8.7, "wire_atoms_in_a_full_layer": 8, "wire_atoms_added_at_the_interface": 2, "wires_outer_layers": [{"atoms": 10, "spacing_from_the_partners_first_layer_A": 2.23}], "pairs_across_the_interface": {"Mo-N": {"shortest_A": 2.03, "within_2.7_A": {"pairs_per_nm2": 11.3, "mean_A": 2.19}}, "Mo-Ti": {"shortest_A": 2.56, "within_3.77_A": {"pairs_per_nm2": 46.6, "mean_A": 3.04}}}, "work_of_separation_J_m2": 2.38, "parted_face": "The faces keep the interface's own arrangement or number of atoms, so they aren't both perfect.", "work_of_adhesion_against_a_perfect_face_J_m2": 2.26, "work_of_parting_one_layer_within_the_wire_J_m2": 4.89, "found_by": "learned potentials' searches over translations and the number of the wire's atoms, with the lowest forms relaxed in r²SCAN. The orientation and termination were chosen, and the interface was kept sharp."}, "in_the_perfect_crystal": [{"form": "in place of Mo", "r²SCAN": {"site_without_the_guest": {"neighbours": "14 Mo at a mean 2.91 Å", "Voronoi_volume_A3": 15.6}, "guest_to_neighbours_A": {"Mo": [2.8, 2.8, 2.8, 2.8, 2.8, 2.8, 2.8, 2.8, 3.11, 3.11, 3.11, 3.11, 3.11, 3.11]}, "guest_Voronoi_volume_A3": 16.3, "largest_move_of_the_host_A": 0.07, "guest_Bader_charge_e": -1.15}}], "at_the_interface": [{"form": "in place of Mo, 1.8 Å from the plane", "r²SCAN": {"site_without_the_guest": {"neighbours": "1 Ti at a mean 2.56 Å, 9 Mo at a mean 2.73 Å and 4 N at a mean 3.54 Å", "Voronoi_volume_A3": 15.3}, "guest_to_neighbours_A": {"Ti": [2.61], "Mo": [2.73, 2.73, 2.74, 2.74, 2.82, 2.83, 2.83, 2.83, 2.91], "N": [3.34, 3.34, 3.36, 3.36]}, "guest_Voronoi_volume_A3": 16.4, "largest_move_of_the_host_A": 0.27, "guest_Bader_charge_e": -1.28, "segregation_energy_eV": -2.73}}, {"form": "in place of Mo, 1.2 Å from the plane", "r²SCAN": {"site_without_the_guest": {"neighbours": "1 N at a mean 2.30 Å, 7 Mo at a mean 2.82 Å and 4 Ti at a mean 3.15 Å", "Voronoi_volume_A3": 16.3}, "guest_off_that_site_A": 0.56, "guest_to_neighbours_A": {"Mo": [2.66, 2.67, 2.74, 2.74, 2.8, 2.8, 3.03, 3.06, 3.14], "Ti": [2.76], "N": [2.96, 3.49, 3.5]}, "guest_Voronoi_volume_A3": 17.0, "largest_move_of_the_host_A": 0.25, "guest_Bader_charge_e": -1.18, "segregation_energy_eV": -1.12}}, {"form": "in place of Mo, 0.8 Å from the plane (the tightest site)", "r²SCAN": {"site_without_the_guest": {"neighbours": "1 N at a mean 2.03 Å and 4 Mo at a mean 2.58 Å", "Voronoi_volume_A3": 15.1}, "guest_to_neighbours_A": {"N": [2.21], "Mo": [2.49, 2.76, 2.85, 2.86], "Ti": [2.92, 2.92, 2.92, 2.94]}, "guest_Voronoi_volume_A3": 16.9, "largest_move_of_the_host_A": 0.36, "guest_Bader_charge_e": -1.09, "segregation_energy_eV": -0.55}}, {"form": "in place of Mo, 1.3 Å from the plane (the roomiest site)", "r²SCAN": {"site_without_the_guest": {"neighbours": "1 N at a mean 2.35 Å, 9 Mo at a mean 3.00 Å and 4 Ti at a mean 3.19 Å", "Voronoi_volume_A3": 17.7}, "guest_to_neighbours_A": {"N": [2.36], "Mo": [2.84, 2.85, 2.85, 2.86, 3.18, 3.2, 3.2, 3.23, 3.49, 3.51], "Ti": [3.06, 3.06, 3.08, 3.09]}, "guest_Voronoi_volume_A3": 18.3, "largest_move_of_the_host_A": 0.17, "guest_Bader_charge_e": -0.71, "segregation_energy_eV": -0.42}}], "lowest_form": {"segregation_energy_eV": {"r²SCAN": -2.73, "PBEsol": -2.59, "RPBE": -2.46}, "agreement": "The methods agree on the sign. In r²SCAN, PBEsol and RPBE the interface binds the guest. They span 0.27 eV, or 10% of the largest."}, "cohesion": {"method": "The cell is parted between its two materials by 13 Å of vacuum, with a dipole correction, and relaxed. The change in the work of separation is the guest's energy on the faces less that in its lowest form at the interface (Rice and Wang's measure), so a positive one strengthens it and a negative one embrittles it. This is ideal brittle parting, with no plasticity, and it matters only as far as the guest gathers there. r²SCAN relaxed 6 of the potential's forms on the faces. Some places that would also draw an added Mo atom out of the perfect crystal aren't counted for an added guest. The two materials stay joined at the cell's second interface.", "lab_check": "This sort missed its lab check, of the sign of a guest's effect on adhesion. With the guest in the lowest form that counted on either face, r²SCAN (in some cases r²SCAN+rVV10) had the right sign in 12 of 13 cases where it lowers a measured adhesion, and in 6 of 11 where it raises one (3 of 11 before we found values on oxides' faces unsound, and stopped counting them). With the guest kept on the wire's face those were 9 of 13 and 9 of 11. Most of the measurements are loose, and a bare face can be far more reactive than a real one.", "with_the_guest_on_the_face_of_the_wire": {"form": "in place of Mo, 0.2 Å beyond the outermost plane of the face of Mo", "r²SCAN": {"site_without_the_guest": {"neighbours": "5 Mo at a mean 2.62 Å"}, "guest_to_neighbours_A": {"Mo": [2.79, 2.79, 2.8, 2.8, 3.02, 3.12]}, "largest_move_of_the_host_A": 0.19, "guest_Bader_charge_e": -0.85, "change_in_work_function_eV": 0.46, "segregation_energy_eV": -2.42}, "change_in_work_of_separation_eV_per_guest": {"r²SCAN": 0.31, "PBEsol": 0.24, "RPBE": 0.01}, "at_this_coverage": {"r²SCAN": {"J_m2": 0.06, "percent_of_the_clean_work": 2.6}}, "agreement": "In r²SCAN and PBEsol it raises the work of separation of the interface. In RPBE the value is within 0.05 eV of zero. They span 0.30 eV, or 97% of the largest.", "on_another_form": "In PBEsol the change is that of another of r²SCAN's forms there, which lies lower in that method."}, "with_the_guest_on_the_face_of_the_other_material": {"form": "added, 2.3 Å beyond the outermost plane of the face of TiN", "r²SCAN": {"guest_to_neighbours_A": {"Ti": [2.75, 2.86], "N": [2.91, 2.91]}, "largest_move_of_the_host_A": 0.13, "guest_Bader_charge_e": -0.61, "change_in_work_function_eV": 1.09, "segregation_energy_eV": -0.48}, "change_in_work_of_separation_eV_per_guest": {"r²SCAN": 2.25, "PBEsol": 2.55, "RPBE": 1.7}, "at_this_coverage": {"r²SCAN": {"J_m2": 0.45, "percent_of_the_clean_work": 19.1}}, "agreement": "The methods agree on the sign. In r²SCAN, PBEsol and RPBE it raises the work of this parting, which isn't the easiest. They span 0.85 eV, or 33% of the largest."}}, "structure": {"about": "The lowest form at the interface, relaxed in r²SCAN, in Å, from the guest outwards. The interface is normal to z.", "cell": [[6.301, 6.301, 0.0], [-6.301, 6.301, 0.0], [-0.391, -0.391, 23.641]], "atoms": "Au 0.00 0.00 0.00; Ti 0.00 0.00 2.61; Mo -1.68 -1.68 -1.37; Mo -1.68 1.68 -1.36; Mo 1.68 -1.68 -1.37; Mo 1.68 1.67 -1.37; Mo 0.00 2.80 0.40; Mo 2.80 0.00 0.40; Mo 0.01 -2.80 0.40; Mo -2.80 0.00 0.39; Mo 0.00 0.00 -2.91; N -2.13 0.00 2.58; N 0.00 -2.13 2.58; N 2.13 0.00 2.59; N 0.00 2.13 2.59; Ti -2.04 -2.04 2.77; Ti -2.04 2.05 2.78; Ti 2.04 2.04 2.78; Ti 2.05 -2.04 2.78; Mo 0.00 -3.11 -2.94; Mo -3.11 0.00 -2.94; Mo 0.00 3.11 -2.94; Mo 3.11 0.00 -2.94; Mo 2.23 -4.07 0.78; Mo -2.22 4.08 0.79; Mo -4.07 -2.23 0.78; Mo -2.23 -4.08 0.78; N 0.00 0.00 4.78; Mo 1.57 1.57 -4.52; Mo -1.57 1.57 -4.53; Mo 1.57 -1.57 -4.53; Mo -1.57 -1.57 -4.53; Ti -4.25 0.00 2.75; Ti 4.25 0.00 2.75; Ti 0.00 4.25 2.75; Ti 0.00 -4.25 2.75; Ti -2.09 0.01 4.81; Ti 0.00 -2.09 4.81; Mo -4.84 1.46 -1.48; Mo -1.45 4.85 -1.47; Ti 2.09 0.00 4.84; Ti 0.00 2.09 4.84; Mo 1.46 4.85 -1.48; Mo 4.85 1.46 -1.48; Mo 3.15 3.15 -2.94; Mo -3.15 3.15 -2.94; N -2.10 -4.20 2.80; N -4.20 -2.10 2.80; N -4.20 2.10 2.81; N -2.10 4.20 2.81; N -2.10 -2.10 4.82; N -2.10 2.10 4.85; N 2.11 -2.10 4.85; N 2.10 2.10 4.85; Mo 0.00 0.00 -6.07; Mo -6.30 0.00 0.35; N -4.19 0.00 4.85; N 0.00 -4.19 4.85; N 4.20 0.00 4.86; N 0.00 4.20 4.86; Mo 4.72 -1.59 -4.53; Ti -2.10 -4.20 4.82; Ti -4.20 -2.10 4.82; Mo 1.58 4.72 -4.55; Mo 4.72 1.58 -4.55; Mo 1.58 -4.72 -4.55; Ti -4.20 2.10 4.84; Ti -2.10 4.20 4.84; N -6.30 0.00 2.67; Mo 3.14 0.00 -6.08; Mo 0.00 3.14 -6.09; Mo -3.14 0.00 -6.09; Mo 0.00 -3.14 -6.09; Ti -0.01 -0.01 6.94; Mo 6.30 0.00 -3.03; N -2.10 0.01 6.95; N 0.01 -2.10 6.95; N 0.00 2.10 6.96; N 2.10 0.00 6.96; Mo 3.15 3.15 -6.08; Mo -3.15 3.15 -6.08; Ti -2.11 -2.11 6.96; Ti 2.12 2.12 6.96; Ti 2.13 -2.10 6.98; Ti -2.10 2.13 6.98; Ti 0.00 -6.30 4.90; Mo 1.57 1.57 -7.69; Mo -1.58 1.57 -7.70; Mo 1.57 -1.58 -7.70; Mo -1.57 -1.57 -7.72; Ti -4.18 -0.02 6.98; Ti -0.02 -4.18 6.98; Ti -0.02 4.20 7.02; Ti 4.20 -0.02 7.03; N -4.20 2.10 6.96; N -2.10 -4.21 6.98; N -4.21 -2.10 6.98; N 4.21 -2.09 7.00; Mo 6.30 0.00 -6.10; Mo -1.58 4.72 -7.65; N -0.01 -0.01 9.13; Mo 1.58 4.72 -7.70; Mo 4.72 1.58 -7.69; Mo -4.72 1.58 -7.70; Mo -0.01 -0.01 -9.25; Ti 2.04 0.05 9.03; Ti 0.05 2.05 9.03; Ti 0.02 -2.09 9.04; Ti -2.09 0.02 9.04; N 0.00 -6.30 6.97; N -2.09 -2.09 8.93; N 2.13 2.13 9.11; N -2.12 2.12 9.13; N 2.12 -2.12 9.13; Mo 3.13 0.01 -9.23; Mo 0.01 3.14 -9.23; Mo -3.14 0.00 -9.25; Mo 0.00 -3.14 -9.25; N -0.01 -4.16 9.13; N -4.16 -0.01 9.13; N -0.03 4.19 9.24; N 4.19 -0.03 9.24; Ti -4.24 2.06 9.03; Mo -3.16 3.14 -9.24; Mo 3.16 3.16 -9.24; Ti -2.09 4.21 9.13; Ti -4.25 -2.09 9.13; Ti -2.09 -4.25 9.13; Ti -6.23 0.07 9.00; Mo 1.57 1.56 -10.87; Mo -1.57 1.56 -10.88; Mo 1.56 -1.57 -10.88; Mo -1.58 -1.58 -10.92; Mo 0.01 6.31 -9.23; Mo -0.33 -0.33 11.28; Mo 2.99 -0.49 11.33; Mo -0.49 2.99 11.33; Mo 4.72 -1.58 -10.69; Mo -3.65 -0.35 11.28; Mo -0.35 -3.65 11.28; Mo 2.66 2.66 11.27; Mo 4.73 1.60 -10.84; Mo 1.60 4.73 -10.84; Mo -4.72 1.58 -10.87; Mo -3.38 2.92 11.28; Mo -0.57 5.73 11.36"}, "run_times": ["relaxations with the learned potential PET-MAD, which propose the guest's sites, 3 runs (128 to 146 atoms): 85 to 135 s each on 16 vCPUs (Intel Xeon).", "r²SCAN relaxation, 11 runs (128 to 146 atoms): 151 to 1,160 s each on 8 vCPUs (AMD EPYC, Intel Xeon).", "r²SCAN single point, with a search for lower electronic states, in the DFT code, 3 runs (128 to 146 atoms): 35 to 78 s each on one H200.", "r²SCAN single point, with a search for lower electronic states, in the DFT code, 6 runs (128 to 146 atoms): 779 to 2,316 s each on 16 vCPUs (AMD EPYC, AMD EPYC 9755, Intel Xeon).", "PBEsol stresses of the perfect crystal, for its lattice, in the DFT code (1 atoms): 5 s on 16 vCPUs (AMD EPYC).", "PBEsol single point, with a search for lower electronic states, in the DFT code, 7 runs (128 to 147 atoms): 28 to 45 s each on one H100.", "PBEsol single point, with a search for lower electronic states, in the DFT code (128 atoms): 269 s on 16 vCPUs (AMD EPYC).", "RPBE stresses of the perfect crystal, for its lattice, in the DFT code (1 atoms): 4 s on 16 vCPUs (AMD EPYC).", "RPBE single point, with a search for lower electronic states, in the DFT code, 5 runs (128 to 147 atoms): 22 to 66 s each on one H100.", "RPBE single point, with a search for lower electronic states, in the DFT code (128 atoms): 164 s on 16 vCPUs (AMD EPYC).", "RPBE single point, with a search for lower electronic states, in the DFT code, 2 runs (146 atoms): 24 to 34 s each on one H200.", "r²SCAN relaxation (146 atoms): 21 s on one H200.", "r²SCAN relaxation, 7 runs (146 to 147 atoms): 20 to 55 s each on one H100.", "r²SCAN single point, with a search for lower electronic states, in the DFT code, 3 runs (146 to 147 atoms): 81 to 99 s each on one H100."]}